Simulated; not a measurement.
{"formula": "RbK3Na2Bi2", "space_group": "P3m1", "property": "spin–orbit splittings at the band edges", "method": {"name": "r²SCAN with spin–orbit coupling", "program": "dft", "known_error": "In our tests on 11 semiconductors with no atom heavier than tellurium, r²SCAN's split-off energies were typically 5% under the measured ones (in Carrier and Wei, arXiv:cond-mat/0403409), while its gaps are usually too narrow, and its spin splittings have had only one test against measurement (Sakano et al., arXiv:1205.3005)."}, "notes": ["The bands, and so the gap, were made self-consistent with spin–orbit coupling, with no atom moved.", "The remaining notes are on the crystal's structure and ground state.", "Without spin–orbit coupling, the gap in r²SCAN+rVV10 of a compound of Pb, Bi or Po can be far wider than the real one, as it is in PbTe and Bi₂Te₃.", "With spin–orbit coupling a gap in r²SCAN+rVV10 is usually too narrow, so it needn't be nearer the real one than the gap without."], "values": {"r²SCAN_gap_without_the_coupling_eV": 0.4, "r²SCAN_gap_with_the_coupling_eV": 0.0}, "structure": {"cell": {"a": 5.708, "c": 11.257}, "sites": [["Rb", "1a", 0, 0, 0], ["K", "1a", 0, 0, 0.3303], ["K", "1b", "1/3", "2/3", 0.4989], ["K", "1b", "1/3", "2/3", 0.8258], ["Na", "1c", "2/3", "1/3", 0.1749], ["Na", "1c", "2/3", "1/3", 0.659], ["Bi", "1a", 0, 0, 0.6604], ["Bi", "1b", "1/3", "2/3", 0.1699]], "relaxed_in": "r²SCAN+rVV10", "starting_structure": "a calculated one from the Open Quantum Materials Database"}, "ground_state": {"method": "r²SCAN+rVV10", "program": "dft", "energy_above_hull_meV_per_atom": 5, "magnetic_order": "none"}, "notes_on_the_results": {"notes": ["With the coupling any gap is under 0.05 eV in this functional, so there are no band edges to tell of."]}, "run_times": {"this_property": ["r²SCAN single point, 2 runs (8 atoms): 10 s (36 k-points) and 24 s (196 k-points) on 4 vCPUs (Intel Xeon).", "r²SCAN single point with band energies, 2 runs (8 atoms, 108 k-points): 20 s (bands at 3 k-points) and 41 s (bands at 68 k-points) on 4 vCPUs (Intel Xeon).", "r²SCAN+SOC single point with band energies (8 atoms, 75 k-points, with a search for the band edges over many further k-points): 26 s on 16 vCPUs (Intel Xeon).", "Together these used 13 vCPU-minutes."]}}